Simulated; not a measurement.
{"formula": "Ca2Al2O5", "space_group": "Ima2", "property": "dielectric response", "method": {"name": "r²SCAN perturbation theory, at 0 K", "program": "dft", "known_error": "In our tests against measurements, in r²SCAN, electronic permittivities of main-group and closed-shell compounds were typically 4% too high (65 crystals), and static ones under 20 were 4% off (85, mostly measured at room temperature)."}, "notes": ["The indices and the reflectance, at normal incidence, hold well below the gap and above the vibrations, and the polarisability is by Clausius and Mossotti's relation. A single permittivity is a mean over directions, and the single index and the reflectance follow from the mean electronic permittivity. The principal indices are listed lowest first, and the birefringence is their spread.", "Tensors have x along a and y in the plane of a and b, and a Born tensor is that of the atom at its site's listed position, with a row for each direction of the field. An element's sites are numbered in the structure's order.", "The listed frequencies are harmonic, at Γ and transverse, with each degenerate set given once. Stability away from Γ wasn't calculated.", "The static permittivity is for a cell that keeps its shape, so it leaves out any part from a piezoelectric strain.", "The remaining notes are on the crystal's structure and ground state.", "The measured crystal that matches it was made under high pressure, and may be only metastable at normal pressure.", "The gap in r²SCAN is typically 20 to 30% too narrow, by our tests."], "structure": {"cell": {"a": 14.376, "b": 5.403, "c": 5.227}, "sites": [["Ca", "8c", 0.1073, 0.0245, 0], ["Al", "4a", 0, 0, 0.4937], ["Al", "4b", 0.25, 0.5745, 0.043], ["O", "4b", 0.25, 0.6364, 0.3795], ["O", "8c", 0.0103, 0.7477, 0.2448], ["O", "8c", 0.1412, 0.0561, 0.4794]], "relaxed_in": "r²SCAN", "starting_structure": "a measured one from the Crystallography Open Database"}, "values": {"static_permittivity": 11.6, "electronic_permittivity": 3.21, "ionic_permittivity": 8.36, "refractive_index": 1.79, "principal_refractive_indices": [1.786, 1.792, 1.797], "birefringence": 0.011, "reflectance_below_the_gap": 0.08, "electronic_polarisability_Å3_per_formula_unit": 10.3, "static_permittivity_tensor": [[10.6, 0, 0], [0, 9.8, 0], [0, 0, 14.3]], "electronic_permittivity_tensor": [[3.23, 0, 0], [0, 3.21, 0], [0, 0, 3.19]], "born_charges_e": [{"site": "Ca", "mean": 2.38, "tensor": [[2.28, -0.03, -0.06], [-0.05, 2.48, 0.02], [-0.05, 0.03, 2.37]]}, {"site": "Al1", "mean": 2.97, "tensor": [[2.91, 0.12, 0], [0.04, 3.06, 0], [0, 0, 2.94]]}, {"site": "Al2", "mean": 2.56, "tensor": [[2.9, 0, 0], [0, 2.31, -0.03], [0, -0.08, 2.48]]}, {"site": "O1", "mean": -2.01, "tensor": [[-2.05, 0, 0], [0, -1.86, -0.32], [0, -0.32, -2.12]]}, {"site": "O2", "mean": -2.12, "tensor": [[-1.76, 0, -0.01], [0, -2.35, -0.15], [0, -0.18, -2.24]]}, {"site": "O3", "mean": -2.02, "tensor": [[-2.4, 0.26, -0.08], [0.24, -1.88, 0.03], [-0.1, 0.03, -1.78]]}], "infrared_active_frequencies_cm-1": [161, 161, 169, 198, 211, 223, 227, 233, 244, 260, 266, 271, 275, 280, 315, 322, 337, 342, 347, 385, 395, 402, 445, 446, 452, 460, 463, 474, 508, 532, 572, 597, 639, 672, 711, 749, 769, 782, 825], "permittivity_that_each_adds": [0.0, 1.65, 0.01, 0.6, 0.11, 0.08, 0.16, 0.0, 0.23, 0.39, 0.17, 0.61, 0.0, 0.43, 0.71, 0.44, 0.04, 0.0, 0.03, 0.16, 0.03, 0.04, 0.55, 0.37, 0.0, 0.7, 0.17, 0.0, 0.07, 0.01, 0.01, 0.05, 0.1, 0.14, 0.04, 0.09, 0.01, 0.03, 0.12], "other_optical_frequencies_cm-1": [180, 193, 230, 244, 309, 356, 399, 454, 558, 566, 699, 823], "highest_polar_longitudinal_frequency_cm-1": 900}, "ground_state": {"method": "r²SCAN", "program": "dft", "energy_above_hull_meV_per_atom": 0, "magnetic_order": "none"}, "notes_on_the_results": {"notes": ["Of the 8.36 that the ions add to the mean permittivity, 1.65 comes from the vibration at 161 cm⁻¹ (kinetic energy 42% O, 37% Ca and 20% Al), 0.71 from that at 315 cm⁻¹ (52% O, 36% Ca and 12% Al) and 0.70 from that at 460 cm⁻¹ (70% O and 29% Al). The polar vibrations' mean frequency, weighted by what each adds and taken over inverse squares, is 248 cm⁻¹.", "The lowest optical vibration's kinetic energy is 87% Ca and 12% O, and the highest one's 56% O and 44% Al."]}, "run_times": {"this_property": ["r²SCAN DFPT Γ-point phonons, permittivity and Born charges with their ground state (18 atoms, 72 k-points, 288-point k-mesh for the field's response in a reduced basis): 12 min on 16 vCPUs (Intel Xeon)."]}}